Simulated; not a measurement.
{"formula": "MgTi5Rh6", "space_group": "Immm", "property": "relaxed structure and formation energy", "method": {"name": "r²SCAN", "program": "dft", "known_error": "On alloys and other crystals with few anions or none in our tests, it missed measured formation enthalpies by 0.05 eV per atom and volumes by 1.5% on average. Its competing phases and elements may have used any of our builds. Put on one zero, their energies agreed within 0.13 meV per atom in nine of ten, but about one magnetic run in fifty ended in another state."}, "notes": ["A learned potential took the relaxation's first steps, and DFT finished it. No distortion of lower symmetry was looked for, except any that an order of spins or orbitals brings, so the crystal may be unstable against one.", "The hull is built from a list of measured and predicted phases of these elements, in the same method. Most of those were relaxed by a learned potential and then loosely by DFT, which in a few left the potential's cell as it was.", "In our tests the cohesive energies of 22 transition metals missed by 0.4 eV per atom on average, and a compound carries its elements' errors in proportion.", "The states at the Fermi level are averaged over about 0.1 eV.", "A label such as Ti1 counts that element's sites, in the structure's order.", "The formation energy is relative to hcp Mg, ω-Ti (lower in r²SCAN than its usual form) and fcc Rh.", "Our list of phases has no other structure of this formula, so none was compared."], "structure": {"cell": {"a": 4.417, "b": 6.024, "c": 13.289}, "sites": [["Mg", "2a", 0, 0, 0], ["Ti", "2d", 0.5, 0, 0.5], ["Ti", "4i", 0, 0, 0.3357], ["Ti", "4j", 0.5, 0, 0.1643], ["Rh", "4h", 0, 0.2433, 0.5], ["Rh", "8l", 0, 0.2528, 0.1715]], "relaxed_in": "r²SCAN", "before_relaxation": {"source": "a calculated one from the Alexandria database", "space_group": "Immm", "cell": {"a": 4.451, "b": 6.05, "c": 13.382}, "sites": [["Mg", "2a", 0, 0, 0], ["Ti", "2d", 0.5, 0, 0.5], ["Ti", "4i", 0, 0, 0.3355], ["Ti", "4j", 0.5, 0, 0.1646], ["Rh", "4h", 0, 0.2434, 0.5], ["Rh", "8l", 0, 0.2532, 0.171]]}}, "values": {"formation_energy_eV_per_atom": -0.794, "energy_above_hull_meV_per_atom": 28, "cohesive_energy_eV_per_atom": 5.61, "band_gap_eV": 0.0, "states_at_fermi_level_per_eV_per_atom": 1.0, "unenhanced_sommerfeld_coefficient_mJ_per_K2_per_mol_of_atoms": 2.35, "density_g_per_cm3": 8.27, "volume_Å3_per_atom": 14.73, "magnetic_order": "none", "dimensions_of_bonding": 3, "is_polar": false, "nearest_neighbours_Å": {"Ti–Rh": 2.63, "Mg–Rh": 2.7}, "neighbours": {"Mg": "8 Rh (4 at 2.70 and 4 at 2.74 Å) and 6 Ti (2 at 3.01 and 4 at 3.11 Å)", "Ti1": "8 Rh (4 at 2.65 and 4 at 2.72 Å), 2 Mg at 3.01 Å and 4 Ti at 3.11 Å", "Ti2": "8 Rh (2 at 2.63, 2 at 2.66 and 4 at 2.67 Å) and 6 Ti (2 at 3.01, 2 at 3.11 and 2 at 3.17 Å)", "Ti3": "8 Rh (2 at 2.64 and 6 at 2.68 Å), 4 Ti (2 at 3.01 and 2 at 3.17 Å) and 2 Mg at 3.11 Å", "Rh1": "6 Ti (2 at 2.63, 2 at 2.65 and 2 at 2.68 Å), 2 Mg at 2.70 Å and 6 Rh (1 at 2.93, 1 at 3.09 and 4 at 3.17 Å)", "Rh2": "7 Ti at 2.64 to 2.72 Å, 1 Mg at 2.74 Å and 4 Rh (1 at 2.98, 2 at 3.04 and 1 at 3.05 Å)"}, "lowest_mixture_of_other_formulas": [{"formula": "TiRh", "space_group": "Cmcm", "share_of_atoms": 0.667, "formation_energy_eV_per_atom": -0.814, "structure_is_by_analogy": true}, {"formula": "MgTiRh2", "space_group": "P4/mmm", "share_of_atoms": 0.333, "formation_energy_eV_per_atom": -0.838, "structure_is_from": "OQMD"}], "energy_above_that_mixture_meV_per_atom": 28}, "notes_on_the_results": {"notes": ["No lower state came from starting with parallel or opposed spins."]}, "run_times": {"relaxation_and_ground_state": ["The learned potential PET-MAD, first guess at the structure, which DFT may not use (12 atoms): 24 s on 4 vCPUs (AMD EPYC).", "r²SCAN single point, 19 runs (12 atoms): from 11 s (200 k-points, light settings) to 42 s (200 k-points, spin-polarised, light settings) on 4 vCPUs (AMD EPYC), summing to 7.6 min.", "r²SCAN single point (24 atoms, 100 k-points, spin-polarised, light settings): 21 s on 16 vCPUs (AMD EPYC).", "r²SCAN relaxation (12 atoms, 192 k-points, 7 steps): 11 s on 16 vCPUs (AMD EPYC).", "r²SCAN single point with band energies (12 atoms, 243 k-points, bands at 220 k-points): 14 s on 16 vCPUs (AMD EPYC).", "Together these used 44 vCPU-minutes."]}}